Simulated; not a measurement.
{"material": "amorphous P₀.₈La₀.₂O₂.₃ on GaN", "family": "amorphous insulators on GaN and silicon carbide", "design": {"channel": "GaN", "host": "P", "guest": "La", "share": 0.2, "nitrogen": 0}, "what": "one cell of amorphous P₀.₈La₀.₂O₂.₃", "formula": "La6O69P24", "method": "Quenched from the melt with the learned potential PET-MAD, which also gave the vibrations, and relaxed with its cell in r²SCAN (our DFT code). The gap with vibrations is from one snapshot, so its difference from the gap at rest is noisy. A gap is at Γ. It passes over one filled level for every 20 anions, and up to as many empty ones that are spread over fewer than ten atoms. The optical permittivity is from r²SCAN in VASP.", "check_against_measurements": {"summary": "Barriers for holes were compared with 18 photoemission values from three groups, mostly of simple oxides on GaN. A change of insulator within one group's values was 0.63 eV off, against 1.03 eV for predicting no change, but among the metal oxides alone it was hardly better than predicting no change. Barriers for electrons failed the same check (1.6 eV off, no better than no change), and oxynitrides, the interface's own dipole and the other properties are unchecked.", "properties": {"barrier for holes": {"bar": "missed, with an error in a change of 0.63 eV, where 0.5 was allowed and predicting no change gives 1.03", "least_change_taken_as_resolved": "0.65 eV"}}, "failed": {"barrier for electrons": "an error in a change of 1.63 eV, against a bar of 0.50 and 1.60 for predicting no change"}}, "known_limit": "Against 12 measured cases on GaN and SiC, ten of this method's conduction edges were within about 0.8 eV, as often high as low. MgO's was about 3 eV too low, and that of an oxide of Al and Ti 1.5 eV too high. So a change in the barrier for electrons between insulators was no better than predicting none.", "caveats": ["By our own rule, a cell is partly crystallised if its cations' strongest Bragg peak is over half a perfect crystal's. Glassy ones have 0.15 to 0.4 of it, and some lie between.", "The hybrid's gaps of these glasses can miss those of real films by about 2 eV either way. Silica's is 9.9 eV against a measured 8.9 (Afanas'ev and Stesmans, 2000), and MgO's barriers on GaN are 2.3 eV for holes and 0.1 for electrons, against a measured 1.2 and 2.8 (Supardan and colleagues, 2019)."], "quench_ps": 14.1, "partly_crystallised": false, "density_g_cm3": 2.59, "optical_permittivity_zz": 2.243, "gap_ev": {"r2scan": 5.215, "hse06": 6.645, "dielectric_dependent_pbe0": 9.401, "dielectric_dependent_pbe0_with_vibrations": 8.878}, "cations": {"La": {"anions_around": 6.333, "median_bond_angstrom": 2.445}, "P": {"anions_around": 4.0, "median_bond_angstrom": 1.551}}, "largest_force_left_ev_angstrom": 0.033, "structure_from_learned_potential": {"lattice_angstrom": [[11.862, 0.0, 0.0], [0.0, 11.862, 0.0], [0.0, 0.0, 11.862]], "sites_fractional": [["O", 0.7013, 0.9612, 0.1897], ["P", 0.8149, 0.4645, 0.521], ["P", 0.7719, 0.0699, 0.2024], ["P", 0.2556, 0.5725, 0.4629], ["O", 0.1356, 0.8193, 0.7143], ["O", 0.3372, 0.525, 0.9066], ["O", 0.0361, 0.0553, 0.4118], ["P", 0.4705, 0.4632, 0.4822], ["La", 0.6872, 0.6551, 0.3314], ["O", 0.2742, 0.8289, 0.8789], ["O", 0.2475, 0.477, 0.7148], ["O", 0.8024, 0.5826, 0.4756], ["P", 0.5878, 0.4369, 0.1172], ["P", 0.9194, 0.1473, 0.7767], ["O", 0.4854, 0.9878, 0.1952], ["O", 0.9344, 0.1089, 0.9087], ["O", 0.8401, 0.1343, 0.4565], ["O", 0.0315, 0.1223, 0.093], ["P", 0.4264, 0.6434, 0.6228], ["O", 0.9672, 0.4422, 0.9153], ["P", 0.1695, 0.782, 0.8298], ["La", 0.4809, 0.8504, 0.8869], ["O", 0.9625, 0.6671, 0.0245], ["O", 0.3312, 0.3095, 0.222], ["O", 0.5389, 0.0611, 0.5422], ["O", 0.8101, 0.4505, 0.6454], ["O", 0.4732, 0.4748, 0.0527], ["O", 0.4568, 0.5159, 0.607], ["O", 0.5822, 0.8606, 0.0536], ["P", 0.4022, 0.0587, 0.1121], ["O", 0.8902, 0.8717, 0.0085], ["O", 0.0895, 0.7769, 0.4506], ["P", 0.7536, 0.7292, 0.788], ["O", 0.7795, 0.5696, 0.0003], ["O", 0.9337, 0.4793, 0.12], ["O", 0.6792, 0.2315, 0.6441], ["O", 0.954, 0.4343, 0.4885], ["P", 0.0498, 0.4802, 0.4182], ["O", 0.5134, 0.7241, 0.5962], ["O", 0.3731, 0.6517, 0.7434], ["O", 0.5937, 0.0701, 0.7526], ["O", 0.3126, 0.6566, 0.5454], ["P", 0.0971, 0.7081, 0.3452], ["O", 0.2248, 0.6391, 0.3568], ["O", 0.3367, 0.4746, 0.4398], ["O", 0.7806, 0.7509, 0.6576], ["La", 0.7577, 0.4239, 0.8462], ["O", 0.6722, 0.9258, 0.6294], ["O", 0.7146, 0.6114, 0.7913], ["La", 0.1507, 0.2273, 0.221], ["O", 0.7234, 0.8097, 0.4594], ["O", 0.4914, 0.6603, 0.9491], ["P", 0.2783, 0.5627, 0.7958], ["O", 0.6274, 0.5348, 0.1848], ["O", 0.4624, 0.1803, 0.1131], ["O", 0.4773, 0.1907, 0.3259], ["O", 0.4669, 0.9222, 0.6947], ["O", 0.8171, 0.0967, 0.0789], ["O", 0.534, 0.5432, 0.4114], ["P", 0.9282, 0.1525, 0.031], ["O", 0.1445, 0.5243, 0.5119], ["O", 0.0899, 0.751, 0.2314], ["O", 0.8367, 0.6497, 0.1955], ["O", 0.683, 0.231, 0.858], ["O", 0.5399, 0.4728, 0.8496], ["P", 0.9855, 0.3939, 0.0285], ["P", 0.9317, 0.1193, 0.371], ["P", 0.6875, 0.1663, 0.751], ["O", 0.8006, 0.0898, 0.7487], ["O", 0.4948, 0.3436, 0.4957], ["La", 0.0548, 0.9412, 0.5745], ["O", 0.8754, 0.0326, 0.2734], ["O", 0.9001, 0.2825, 0.0338], ["P", 0.5577, 0.9935, 0.6454], ["O", 0.4106, 0.0103, 0.9967], ["P", 0.5814, 0.8973, 0.1729], ["O", 0.7077, 0.1654, 0.2485], ["P", 0.4464, 0.2569, 0.2245], ["O", 0.8722, 0.9126, 0.5698], ["O", 0.0079, 0.0822, 0.7142], ["P", 0.7621, 0.8496, 0.5707], ["O", 0.9104, 0.2708, 0.7723], ["O", 0.0963, 0.3547, 0.0732], ["O", 0.6638, 0.3775, 0.0388], ["O", 0.6806, 0.8195, 0.8348], ["O", 0.538, 0.3521, 0.2095], ["O", 0.7509, 0.3806, 0.4498], ["P", 0.9421, 0.7769, 0.9517], ["O", 0.5761, 0.8107, 0.2627], ["O", 0.1098, 0.4027, 0.3421], ["O", 0.1801, 0.645, 0.8297], ["P", 0.8655, 0.5936, 0.0871], ["P", 0.4738, 0.5365, 0.9339], ["La", 0.6461, 0.2109, 0.4457], ["O", 0.0173, 0.5961, 0.3628], ["O", 0.2897, 0.073, 0.1672], ["O", 0.8823, 0.7377, 0.8379], ["O", 0.9672, 0.2215, 0.3043], ["O", 0.0683, 0.8008, 0.9138]]}, "structure_after_r2scan": {"lattice_angstrom": [[11.601, 0.604, 0.235], [0.604, 12.279, -0.053], [0.235, -0.053, 12.101]], "sites_fractional": [["O", 0.7132, 0.9877, 0.1554], ["P", 0.7923, 0.4368, 0.52], ["P", 0.7915, 0.0768, 0.1844], ["P", 0.2395, 0.5619, 0.477], ["O", 0.1279, 0.8145, 0.7254], ["O", 0.346, 0.5344, 0.9181], ["O", 0.039, 0.9882, 0.3988], ["P", 0.4802, 0.4918, 0.4676], ["La", 0.6861, 0.6596, 0.3247], ["O", 0.2628, 0.8325, 0.8846], ["O", 0.2501, 0.4786, 0.741], ["O", 0.75, 0.5438, 0.4665], ["P", 0.5986, 0.4386, 0.1191], ["P", 0.9322, 0.1447, 0.782], ["O", 0.4977, 0.9982, 0.1909], ["O", 0.9773, 0.1175, 0.9057], ["O", 0.8448, 0.0946, 0.4342], ["O", 0.0543, 0.1333, 0.092], ["P", 0.4, 0.6527, 0.6229], ["O", 0.9732, 0.4343, 0.8984], ["P", 0.1611, 0.7856, 0.8405], ["La", 0.4712, 0.8638, 0.8933], ["O", 0.9479, 0.6623, 0.0013], ["O", 0.3318, 0.3228, 0.2266], ["O", 0.5358, 0.0737, 0.5572], ["O", 0.7555, 0.4249, 0.638], ["O", 0.4854, 0.5009, 0.0631], ["O", 0.4679, 0.5383, 0.594], ["O", 0.5968, 0.8734, 0.042], ["P", 0.4118, 0.0753, 0.117], ["O", 0.8574, 0.8626, 0.0162], ["O", 0.0583, 0.7554, 0.4759], ["P", 0.7677, 0.7155, 0.7768], ["O", 0.7617, 0.5744, 0.9965], ["O", 0.9324, 0.4827, 0.0987], ["O", 0.7164, 0.1865, 0.6281], ["O", 0.9391, 0.4486, 0.5253], ["P", 0.0309, 0.4761, 0.4411], ["O", 0.4508, 0.751, 0.592], ["O", 0.3665, 0.6457, 0.7486], ["O", 0.6165, 0.0585, 0.7518], ["O", 0.2758, 0.6426, 0.5651], ["P", 0.0684, 0.6948, 0.368], ["O", 0.2034, 0.6239, 0.3725], ["O", 0.3405, 0.4742, 0.452], ["O", 0.7865, 0.7424, 0.6493], ["La", 0.757, 0.4191, 0.8411], ["O", 0.6352, 0.8953, 0.6204], ["O", 0.7875, 0.5956, 0.7794], ["La", 0.1527, 0.2464, 0.2179], ["O", 0.7426, 0.7978, 0.4579], ["O", 0.4671, 0.6834, 0.968], ["P", 0.2801, 0.5659, 0.8117], ["O", 0.6444, 0.5168, 0.1966], ["O", 0.4716, 0.1876, 0.1166], ["O", 0.4902, 0.207, 0.3242], ["O", 0.4514, 0.9594, 0.7173], ["O", 0.8401, 0.1103, 0.0652], ["O", 0.5037, 0.5824, 0.3934], ["P", 0.9532, 0.1624, 0.0254], ["O", 0.1338, 0.507, 0.5228], ["O", 0.0555, 0.7398, 0.2589], ["O", 0.8295, 0.6516, 0.1802], ["O", 0.6596, 0.244, 0.8272], ["O", 0.5586, 0.5122, 0.8619], ["P", 0.9928, 0.3947, 0.0111], ["P", 0.9493, 0.075, 0.3574], ["P", 0.6976, 0.1561, 0.7453], ["O", 0.815, 0.0877, 0.7863], ["O", 0.5414, 0.3824, 0.4689], ["La", 0.0389, 0.9269, 0.58], ["O", 0.8981, 0.021, 0.2432], ["O", 0.9131, 0.2885, 0.0248], ["P", 0.5504, 0.0019, 0.6546], ["O", 0.4131, 0.0302, 0.0024], ["P", 0.6069, 0.9137, 0.1564], ["O", 0.7292, 0.1713, 0.2433], ["P", 0.4533, 0.2682, 0.2242], ["O", 0.8449, 0.9196, 0.5878], ["O", 0.0178, 0.0788, 0.7065], ["P", 0.7547, 0.8422, 0.5706], ["O", 0.9084, 0.2641, 0.7713], ["O", 0.107, 0.3556, 0.0563], ["O", 0.6732, 0.3773, 0.0332], ["O", 0.6595, 0.778, 0.8219], ["O", 0.5396, 0.3556, 0.1986], ["O", 0.7884, 0.3394, 0.4451], ["P", 0.9251, 0.7798, 0.949], ["O", 0.6205, 0.8343, 0.2477], ["O", 0.0819, 0.3942, 0.3594], ["O", 0.1773, 0.653, 0.8497], ["P", 0.8544, 0.5957, 0.071], ["P", 0.4768, 0.563, 0.9491], ["La", 0.6591, 0.2014, 0.4438], ["O", 0.9932, 0.5894, 0.3866], ["O", 0.2986, 0.0955, 0.1806], ["O", 0.8809, 0.7635, 0.8279], ["O", 0.0038, 0.1752, 0.3192], ["O", 0.0531, 0.8107, 0.9242]]}, "run_times": ["r²SCAN and HSE06 on the channel's crystal in our DFT code (4 atoms): 11 s on 16 vCPUs (Intel Xeon).", "melt, quench and vibrations of the glass with PET-MAD, 6 runs (99 atoms): 812 to 2,364 s each on 4 vCPUs (AMD EPYC, Intel Xeon).", "r²SCAN relaxation of the glass in our DFT code, 6 runs (99 atoms): 220 to 445 s each on 16 vCPUs (AMD EPYC).", "levels of the glass in our DFT code, once with HSE06 and twice with dielectric-dependent PBE0, 6 runs (99 atoms): 234 to 857 s each on 16 vCPUs (AMD EPYC, Intel Xeon).", "melt and quench of the insulator on the channel with PET-MAD, 10 runs (289 atoms): 645 to 1,765 s each on 16 vCPUs (AMD EPYC, Intel Xeon).", "r²SCAN relaxation of the stack in our DFT code, 10 runs (379 atoms): 532 to 1,893 s each on 16 vCPUs (AMD EPYC, Intel Xeon)."]}